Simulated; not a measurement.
{"formula": "GeTe", "space_group": "Fm-3m", "property": "relaxed structure and ground state", "method": {"name": "PBE0", "program": "dft", "in_general": "The crystal is relaxed with density functional theory in a plane-wave PAW code, using PBE0, a hybrid functional with a quarter of exact exchange, with spin. DFT starts from a learned potential's guess (PET-MAD or PET-OMat) where that lies near the starting structure, and from the starting structure too where the guess goes far. A few collinear magnetic orders are tried wherever a moment survives, and the relaxation keeps the starting symmetry unless such an order lowers it. All this is at 0 K, for perfectly ordered crystals, without zero-point energy, spin–orbit coupling, a Hubbard U or long-range dispersion forces. Here r²SCAN relaxes each crystal first and searches its magnetic orders. PBE0 then relaxes it again on a coarser k-mesh, and its energy is corrected to the usual mesh by the change that r²SCAN shows between the two. In HSE06, where we tested it, that leaves an error of about 2 meV per atom in an insulator, and up to 20 in a metal. Where both functionals give a crystal no moments and a gap of over 0.15 eV, and r²SCAN shows that the coarser mesh displaces its structure, that is corrected in the same way.", "caveats": ["PBE0 is meant for wide gaps. In our tests, those that it put under 5 eV were 0.5 eV too wide on average, though ZnO's and AgCl's were a little too narrow.", "Spin–orbit coupling, which is left out, may narrow this gap. In our tests on 257 tellurides, pooled over methods from PBE and r²SCAN to hybrids and G₀W₀, it took 0.2 eV off the gap in the median, and up to 0.6.", "At room temperature the crystal is rhombohedral, so a measurement may be of that form and not of this one."]}, "values": {"volume_Å3_per_atom": 26.44, "density_g_per_cm3": 6.29, "formation_energy_eV_per_atom": -0.014, "band_gap_eV": 0.9, "least_direct_gap_eV": 0.9, "magnetic_order": "none"}, "structure": {"cell": {"a": 5.958}, "sites": [["Ge", "4a", 0, 0, 0], ["Te", "4b", 0.5, 0.5, 0.5]], "relaxed_in": "PBE0", "starting_structure": "a calculated one from the Materials Project", "before_relaxation": {"space_group": "Fm-3m", "cell": {"a": 6.009}, "sites": [["Ge", "4a", 0, 0, 0], ["Te", "4b", 0.5, 0.5, 0.5]]}}, "notes_on_the_results": {"notes": ["Relaxed GeTe: space group Fm-3m, 2 atoms in the primitive cell, 26.44 Å³ per atom, 6.29 g/cm³", "Neighbours: Ge has 6 Te at 2.98 Å [GeTe₆ octahedron]. Te has 6 Ge at 2.98 Å.", "Formation energy: −0.014 eV per atom, from Ge (space group Fd-3m) and trigonal Te (space group P3_121).", "Magnetism: no moments.", "r²SCAN had relaxed the crystal to 26.68 Å³ per atom.", "Band gap (PBE0): 0.90 eV, direct, at L. Spin–orbit coupling, which is left out, may narrow this gap. In our tests on 257 tellurides, pooled over methods from PBE and r²SCAN to hybrids and G₀W₀, it took 0.2 eV off the gap in the median, and up to 0.6. On this structure r²SCAN's gap is 0.15 eV, and direct. PBE0 is meant for wide gaps. In our tests, those that it put under 5 eV were 0.5 eV too wide on average, though ZnO's and AgCl's were a little too narrow."]}, "run_times": {"this_calculation": ["r²SCAN single point, 7 runs (2 atoms): from 1 s (1,024 k-points) to 7 s (6×6×6 k-mesh, spin-polarised) on 4 vCPUs, summing to 20 s.", "r²SCAN relaxation, 3 runs (2 atoms): from 3 s (1,024 k-points, 2 steps) to 5 s (7×7×7 k-mesh, 4 steps) on 4 vCPUs, summing to 11 s.", "PBE0 relaxation (2 atoms, 5×5×5 k-mesh, 3 steps): 9 s on 16 vCPUs (AMD EPYC).", "PBE0 single point, 2 runs (2 atoms): 5 s (5×5×5 k-mesh) and 5 s (7×7×7 k-mesh) on 16 vCPUs (AMD EPYC).", "r²SCAN single point with band energies, 6 runs (2 atoms, 432 k-points): from 2 s (bands at 24 k-points) to 4 s (bands at 96 k-points) on 4 vCPUs (Intel Xeon), summing to 14 s.", "PBE0 single point with band energies, 4 runs (2 atoms, 7×7×7 k-mesh): from 11 s (bands at 4 k-points) to 23 s (bands at 7 k-points) on 16 vCPUs (AMD EPYC), summing to 71 s.", "Together these used 27 vCPU-minutes."]}}